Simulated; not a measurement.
{"formula": "Fe2Se3S", "space_group": "Pm", "property": "Pockels effect", "method": {"name": "r²SCAN perturbation theory for χ⁽²⁾, the Raman tensors, the Born charges and the vibrations at Γ, in a clamped cell at 0 K and at low optical frequency", "program": "The DFT code, with our own scripts for combining those by Veithen, Gonze and Ghosez's formula", "known_error": "In our tests on three crystals whose gaps in r²SCAN are under 1.5 eV, CdSe's r was 0.9 times the measured one, GaAs's 1.4 times, and CuCl's had the wrong sign."}, "notes": ["r is in Voigt's notation, with x along a, y along b and z normal to both. Symmetry gives the entries that aren't listed, and all change sign in the inverted crystal.", "Each largest value is over all polarisations of the light and directions of the field. The field's sense, which isn't given, is the one that makes r positive, and its parts' signs follow that.", "A field E changes the refractive index n by −n³rE/2.", "The electrons' and the ions' parts are given for the six largest entries only."], "values": {"largest_r_pm_per_V": 1.07, "largest_n3r_pm_per_V": 96.3, "largest_n3r_over_the_permittivity_along_the_field_pm_per_V": 3.69, "of_the_largest_r": {"light_polarised": "at θ = 67° from z and φ = 180° from x", "field": "at θ = 61° from z and φ = 180° from x", "electrons_part_pm_per_V": 0.53, "ions_part_pm_per_V": 0.54, "clamped_permittivity_along_the_field": 26.1, "vibrations_that_give_most": [{"frequency_cm-1": 342, "part_pm_per_V": 0.77, "kinetic_energy": "47% on Fe, 41% on S and 11% on Se"}, {"frequency_cm-1": 208, "part_pm_per_V": -0.39, "kinetic_energy": "82% on Se and 11% on Fe"}, {"frequency_cm-1": 241, "part_pm_per_V": 0.29, "kinetic_energy": "86% on Se"}]}, "r_pm_per_V": {"r11": 0.88, "r21": 0.63, "r31": 0.49, "r13": -0.44, "r23": -0.43, "r62": 0.3, "r33": -0.27, "r51": -0.17, "r53": 0.15, "r42": -0.1}, "electrons_parts_pm_per_V": {"r11": 0.43, "r21": 0.16, "r31": 0.19, "r13": -0.13, "r23": -0.16, "r62": 0.12}, "ions_parts_pm_per_V": {"r11": 0.45, "r21": 0.47, "r31": 0.3, "r13": -0.32, "r23": -0.27, "r62": 0.18}, "refractive_indices_for_light_polarised": {"along b": 3.93, "at θ = 14° from z and φ = 0° from x": 4.225, "at θ = 76° from z and φ = 180° from x": 4.481}}, "structure": {"cell": {"a": 4.704, "b": 3.534, "c": 5.674, "beta": 91.01}, "sites": [["Fe", "1a", 0, 0, 0], ["Fe", "1b", 0.4848, 0.5, 0.4875], ["Se", "1a", 0.2013, 0, 0.6242], ["Se", "1a", 0.7759, 0, 0.3632], ["Se", "1b", 0.6998, 0.5, 0.869], ["S", "1b", 0.2789, 0.5, 0.1254]], "relaxed_in": "r²SCAN", "starting_structure": "a calculated one from the Open Quantum Materials Database"}, "ground_state": {"method": "r²SCAN", "program": "dft", "energy_above_hull_meV_per_atom": 38, "magnetic_order": "none"}, "notes_on_the_results": {"notes": ["The electrons' response keeps r²SCAN's own gap, which is about 0.9 eV on its k-mesh, though a mesh can miss the band edges. The cell is clamped, as above its acoustic resonances, so the part that a piezoelectric strain adds is left out.", "The product n³r is largest for about the same light and field as r.", "The ratio of n³r to the clamped permittivity along the field is largest for about the same light and field as r.", "The remaining notes are on the crystal's structure and ground state.", "At its size, the gap in r²SCAN is typically 20 to 40% too narrow, by our tests, and can be under half the real one."]}, "run_times": {"this_property": ["r²SCAN DFPT Raman tensors and χ⁽²⁾ with their ground state (6 atoms, 140 k-points, 378-point k-mesh for the density and further k-points of its own for the field's response): 2.5 min on 16 vCPUs (AMD EPYC).", "r²SCAN DFPT Γ-point phonons, permittivity and Born charges with their ground state (6 atoms, 240 k-points, further k-points of its own for the field's response): 32 s on 16 vCPUs (AMD EPYC).", "Together these used 49 vCPU-minutes."]}}